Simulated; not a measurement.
{"formula": "BaMnF6", "space_group": "Fm-3m", "property": "effective masses", "method": {"name": "r²SCAN+U without spin–orbit coupling or phonons, as the bare bands' conductivity masses, averaged over each edge's carriers at 300 K", "program": "The DFT code and BoltzTraP2 26.3.1"}, "notes": ["The distance to the next band is the least at one k-point, among the states within 0.1 eV of the edge.", "The masses are averaged over magnetic domains.", "The moments are held in their order, which a real crystal may have lost at 300 K. Another order, even of nearly the same energy, can halve or double a heavy mass.", "Values are capped at 50 mₑ. A heavier mass is only rough, and the interpolation's noise can make it far too light.", "These masses can depend strongly on the U, and with the same U two codes differed by a quarter in one of our tests. Real carriers in such a crystal may hop as small polarons, which are left out.", "The remaining notes are on the crystal's structure and ground state.", "In our tests on five chlorides and bromides, the gap in r²SCAN with a U was up to 1.5 eV too narrow. We have tested no fluoride, whose gap may be several eV too narrow.", "r²SCAN+U can choose the wrong magnetic order, or give one to a crystal that really has none."], "caution": "Some of these results are doubtful; see the notes after them.", "values": {"electron_mass_mₑ": "over 50", "electron_density_of_states_mass_mₑ": 31, "effective_density_of_conduction_states_at_300_K_per_cm3": 4.3e+21, "distance_to_the_next_conduction_band_of_its_spin_eV": 0.0, "hole_mass_mₑ": 18, "hole_density_of_states_mass_mₑ": 35, "effective_density_of_valence_states_at_300_K_per_cm3": 5.1e+21, "distance_to_the_next_valence_band_of_its_spin_eV": 0.0}, "structure": {"cell": {"a": 8.78}, "sites": [["Ba", "4a", 0, 0, 0], ["Mn", "4b", 0.5, 0.5, 0.5], ["F", "24e", 0.2939, 0, 0]], "relaxed_in": "r²SCAN+U (U = 1.7 eV on Mn)", "starting_structure": "a calculated one from the Alexandria database"}, "ground_state": {"method": "r²SCAN+U", "program": "dft", "energy_above_hull_meV_per_atom": 90, "magnetic_order": "antiferromagnetic", "kind_of_order_is_decided_in_this_method": false}, "notes_on_the_results": {"notes": ["Electrons: 52 mₑ in all directions. Their density-of-states mass, with all bands and valleys, is 30.6 mₑ. Two bands of one spin meet at the edge, to within 5 meV.", "Two bands of one spin meet at the valence top, to within 5 meV.", "The magnetic cell is twice as large as the crystal's primitive cell. That folds the bands, so the next band can be the same one, brought from another wavevector.", "The interpolation failed our checks on a uniform k-mesh of 196 points, so these masses are from one of 500, with any finer points near the band edges.", "The remaining notes are on the crystal's structure and ground state.", "The crystal lies 90 meV per atom above another structure of this formula, one built by analogy with a form of BaCrF₆, in space group R-3m.", "The magnetic order is undecided, since the lowest states are too close to rank with confidence.", "The gap depends on the order: in r²SCAN+U and on the same k-points, another state, with a net moment of 3.0 μB per formula unit, has a gap that is 0.19 eV narrower."], "on_the_method": {"known_error": "We have no test on magnets or on bands as narrow as its electrons' and holes', whose masses depend strongly on the functional and the U, and whose real carriers often hop as small polarons."}}, "run_times": {"this_property": ["r²SCAN+U single point with band energies, 10 runs (16 atoms, 108 k-points, spin-polarised): from 9 s (bands at 1 k-point) to 47 s (bands at 320 k-points) on 16 vCPUs, summing to 5.1 min.", "BoltzTraP2, band interpolation and Boltzmann transport, 2 runs (16 atoms, 22 bands): 8 s (98 irreducible k-points) and 11 s (756 irreducible k-points) on 4 vCPUs (AMD EPYC).", "Together these used 82 vCPU-minutes."]}}